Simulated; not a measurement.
{"formula": "C19H16N2O4", "space_group": "P1", "property": "spin–orbit splittings at the band edges", "method": {"name": "r²SCAN with spin–orbit coupling", "program": "dft", "known_error": "In our tests on 11 semiconductors with no atom heavier than tellurium, r²SCAN's split-off energies were typically 5% under the measured ones (in Carrier and Wei, arXiv:cond-mat/0403409), while its gaps are usually too narrow, and its spin splittings have had only one test against measurement (Sakano et al., arXiv:1205.3005)."}, "notes": ["The bands, and so the gap, were made self-consistent with spin–orbit coupling, with no atom moved.", "Coordinates of k are in the reciprocal axes of the conventional cell."], "caution": "The crystal's structure or ground state is in some doubt; see the notes after the results.", "structure": {"cell": {"a": 3.7, "b": 10.17, "c": 10.824, "alpha": 65.52, "beta": 85.98, "gamma": 89.56}, "sites": [["C", "1a", 0, 0, 0], ["C", "1a", 0.0036, 0.3244, 0.6657], ["C", "1a", 0.0542, 0.2379, 0.7993], ["C", "1a", 0.1753, 0.9342, 0.4216], ["C", "1a", 0.2201, 0.842, 0.5553], ["C", "1a", 0.3044, 0.5649, 0.0788], ["C", "1a", 0.3289, 0.6192, 0.8356], ["C", "1a", 0.3671, 0.4739, 0.2113], ["C", "1a", 0.3765, 0.7071, 0.5844], ["C", "1a", 0.3977, 0.5214, 0.974], ["C", "1a", 0.4223, 0.7731, 0.3427], ["C", "1a", 0.4388, 0.6033, 0.7215], ["C", "1a", 0.48, 0.6745, 0.4733], ["C", "1a", 0.5521, 0.3853, 0.0112], ["C", "1a", 0.6021, 0.3012, 0.1467], ["C", "1a", 0.7446, 0.1199, 0.6392], ["C", "1a", 0.7934, 0.0333, 0.7754], ["C", "1a", 0.8444, 0.2657, 0.5851], ["C", "1a", 0.9486, 0.0916, 0.858], ["H", "1a", 0.0575, 0.0397, 0.3964], ["H", "1a", 0.0881, 0.4371, 0.6192], ["H", "1a", 0.1341, 0.8753, 0.6356], ["H", "1a", 0.1793, 0.2814, 0.8622], ["H", "1a", 0.1907, -0.007, 0.1685], ["H", "1a", 0.1847, 0.6691, 0.0574], ["H", "1a", 0.1803, 0.7145, 0.8274], ["H", "1a", 0.2959, 0.505, 0.2941], ["H", "1a", 0.5024, 0.7519, 0.2544], ["H", "1a", 0.5891, 0.5087, 0.728], ["H", "1a", 0.6046, 0.5727, 0.4881], ["H", "1a", 0.6333, 0.3433, 0.9367], ["H", "1a", 0.6145, 0.0741, 0.5787], ["H", "1a", 0.6856, 0.3156, 0.3996], ["H", "1a", 0.721, 0.1956, 0.1761], ["H", "1a", 0.7431, 0.854, 0.9247], ["O", "1a", 0.1501, 0.064, 0.0674], ["O", "1a", 0.6878, 0.8935, 0.8267], ["O", "1a", 0.7947, 0.3581, 0.4574], ["O", "1a", 0.9077, 0.8694, 0.0533], ["N", "1a", 0.2724, 0.9011, 0.3165], ["N", "1a", 0.5123, 0.3433, 0.2466]], "relaxed_in": "r²SCAN+rVV10", "starting_structure": "a measured one from the Crystallography Open Database"}, "values": {"r²SCAN_gap_without_the_coupling_eV": 1.97, "r²SCAN_gap_with_the_coupling_eV": 1.97, "valence_top_at": "zone-boundary point k = (0, 0.5, 0.5)", "conduction_bottom_at": "zone-boundary point k = (0.5, 0, 0.5)", "valence_spin_splitting_meV": 0, "valence_spin_splitting_coefficient_α_eV_Å": "under 0.05", "conduction_spin_splitting_meV": 0, "conduction_spin_splitting_coefficient_α_eV_Å": "under 0.05"}, "ground_state": {"method": "r²SCAN+rVV10", "program": "dft", "energy_above_hull_meV_per_atom": 199, "magnetic_order": "none"}, "notes_on_the_results": {"notes": ["Without the coupling, neither edge is a threefold level that lies clear of the other bands, so no split-off energy is given.", "Spins at the valence edge: the band's two branches lie within 1 meV of each other. Near the zone-boundary point k = (0, 0.5, 0.5) they have no splitting that is linear in k, or one with a coefficient under 0.05 eV Å.", "Spins at the conduction edge: the band's two branches lie within 1 meV of each other. Near the zone-boundary point k = (0.5, 0, 0.5) they have no splitting that is linear in k, or one with a coefficient under 0.05 eV Å.", "The remaining notes are on the crystal's structure and ground state.", "In our tests on crystals of molecules, so narrow a gap in r²SCAN+rVV10 was typically 25 to 40% narrower than HSE06's, which may itself be too narrow."]}, "run_times": {"this_property": ["r²SCAN single point, 2 runs (41 atoms): 10 s (24 k-points) and 25 s (120 k-points) on 16 vCPUs (AMD EPYC).", "r²SCAN single point with band energies, 2 runs (41 atoms, 24 k-points): 11 s (bands at 86 k-points) and 11 s (bands at 29 k-points) on 16 vCPUs (AMD EPYC).", "r²SCAN+SOC single point with band energies (41 atoms, 24 k-points, with a search for the band edges over many further k-points): 70 s on 16 vCPUs (AMD EPYC).", "Together these used 34 vCPU-minutes."]}}